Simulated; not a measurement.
{"formula": "KIn(TeO3)2", "space_group": "Pnma", "property": "relaxed structure and ground state", "method": {"name": "revPBE+D3", "program": "dft", "in_general": "The crystal is relaxed with density functional theory in a plane-wave PAW code, using revPBE+D3, with spin. That is revPBE, a GGA functional, with the D3(BJ) correction for dispersion forces. DFT starts from a learned potential's guess (PET-MAD or PET-OMat) where that lies near the starting structure, and from the starting structure too where the guess goes far. A few collinear magnetic orders are tried wherever a moment survives, and the relaxation keeps the starting symmetry unless such an order lowers it. All this is at 0 K, for perfectly ordered crystals, without zero-point energy, spin–orbit coupling or a Hubbard U."}, "structure": {"cell": {"a": 13.262, "b": 5.92, "c": 8.239}, "sites": [["K", "4c", 0.1345, 0.25, 0.0113], ["In", "4c", 0.4105, 0.25, 0.7856], ["Te", "4c", 0.1944, 0.25, 0.5106], ["Te", "4c", 0.4205, 0.25, 0.2146], ["O", "4c", 0.337, 0.25, 0.5467], ["O", "4c", 0.492, 0.25, 0.0138], ["O", "8d", 0.0118, 0.5058, 0.812], ["O", "8d", 0.2008, 0.0059, 0.3619]], "relaxed_in": "revPBE+D3", "starting_structure": "a measured one from the Crystallography Open Database", "before_relaxation": {"space_group": "Pnma", "cell": {"a": 13.304, "b": 5.834, "c": 8.251}, "sites": [["K", "4c", 0.1306, 0.25, 0.005], ["In", "4c", 0.4074, 0.25, 0.7878], ["Te", "4c", 0.1974, 0.25, 0.5109], ["Te", "4c", 0.4248, 0.25, 0.214], ["O", "4c", 0.3361, 0.25, 0.5518], ["O", "4c", 0.4877, 0.25, 0.0118], ["O", "8d", 0.006, 0.5072, 0.8063], ["O", "8d", 0.2014, 0.0056, 0.3662]]}}, "values": {"volume_Å3_per_atom": 16.17, "density_g_per_cm3": 5.19, "formation_energy_eV_per_atom": -1.323, "band_gap_eV": 2.89, "least_direct_gap_eV": 2.89, "magnetic_order": "none"}, "measured": ["Measured at 298 K: a = 13.304 Å, b = 5.834 Å and c = 8.251 Å (Bae et al., Inorganic Chemistry, 2014; COD 4341255). The relaxed volume is 1.0% larger. In the measured cell, the relaxed fractional coordinates put every atom within 0.10 Å of its measured place."], "notes_on_the_results": {"notes": ["Relaxed KIn(TeO₃)₂: space group Pnma, 40 atoms in the primitive cell, 16.17 Å³ per atom, 5.19 g/cm³", "Neighbours: K has 10 O at 2.76 to 3.35 Å [1 more O at 3.98 Å]. In has 6 O at 2.17 to 2.21 Å [InO₆ octahedron, angles 87 to 95°]. Te1 and Te2 have 3 O at 1.88 to 1.91 Å [TeO₃ trigonal pyramid]. O1 and O3 have 1 Te at 1.88 to 1.91 Å, 1 In at 2.18 to 2.20 Å (Te–O–In 125 to 132°) and 2 K at 2.76 to 3.00 Å. O2 has 1 Te at 1.91 Å and 1 In at 2.17 Å (Te–O–In 120°). O4 has 1 Te at 1.90 Å, 1 In at 2.21 Å (Te–O–In 133°) and 2 K at 2.93 and 3.35 Å. The shortest K–Te distance is 3.63 Å and K–In 3.77 Å.", "Formation energy: −1.323 eV per atom, from bcc K (space group Im-3m), fcc In (space group Fm-3m, not its usual form), trigonal Te (space group P3_121) and O₂ molecules.", "Magnetism: no moments survive from a start with parallel spins.", "Band gap (revPBE+D3): 2.89 eV, direct, at Γ."]}, "run_times": {"this_calculation": ["The learned potential PET-MAD, first guess at the structure, which DFT may not use (40 atoms): 16 s on 4 vCPUs (AMD EPYC).", "revPBE+D3 single point (40 atoms, 18 k-points, spin-polarised): 46 s on 4 vCPUs (AMD EPYC).", "revPBE+D3 single point (40 atoms, 60 k-points): 12 s on 16 vCPUs (AMD EPYC).", "revPBE+D3 relaxation (40 atoms, 18 k-points, 7 steps): 16 s on 16 vCPUs (AMD EPYC).", "revPBE+D3 single point with band energies (40 atoms, 18 k-points, bands at 42 k-points): 13 s on 16 vCPUs (AMD EPYC).", "revPBE+D3 single point with band energies (40 atoms, 18 k-points, bands at 9 k-points): 36 s on 4 vCPUs (AMD EPYC).", "s-dftd3, D3 dispersion energies at several volumes (40 atoms): 1 s on 4 vCPUs (AMD EPYC).", "Together these used 18 vCPU-minutes."]}}